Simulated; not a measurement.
{"formula": "Ba3CaRu2O9", "space_group": "P6_3/mmc", "property": "phonon spectrum", "method": {"name": "harmonic phonons by finite displacements in r²SCAN", "program": "Our DFT code for the forces and phonopy 4.13 for the interpolation, with our own scripts for the force constants and sums", "known_error": "In our tests of r²SCAN, 11 of 136 crystals with a measured structure had an imaginary mode, and in 7 crystals whose lowest mode was at 20i to 73i cm⁻¹, VASP's lay within 9 cm⁻¹ of it."}, "notes": ["The force constants are from frozen waves at 4 distinct wavevectors, on a superlattice that is at least 11 Å across.", "The LO–TO splitting is from Born charges and ε∞ found by perturbation theory in our DFT code with PBEsol+U, on the crystal as relaxed in PBEsol+U, with a U of 3.5 eV on Ru, so the longitudinal modes and the highest frequency are less sure than the rest.", "The zone's boundary is listed only where a wave doubles the cell.", "The dispersion's lines are in the reciprocal axes of the conventional cell, and run from Γ up to the wave that doubles the primitive cell. A point with * is interpolated, which is least sure for the lowest branches, and can make a real mode imaginary. At ζ = 0 the longitudinal modes have their shift for that direction.", "A negative frequency is an imaginary one.", "The remaining notes are on the crystal's structure and ground state.", "r²SCAN can choose the wrong magnetic order, or give one to a crystal that really has none."], "caution": "Some of these results are doubtful; see the notes after them.", "structure": {"cell": {"a": 5.906, "c": 14.592}, "sites": [["Ba", "2b", 0, 0, 0.25], ["Ba", "4f", "1/3", "2/3", 0.0954], ["Ca", "2a", 0, 0, 0], ["Ru", "4f", "1/3", "2/3", 0.6585], ["O", "6h", 0.5155, 0.031, 0.25], ["O", "12k", 0.1779, 0.3558, 0.5896]], "relaxed_in": "r²SCAN", "starting_structure": "a measured one from the Crystallography Open Database"}, "values": {"has_imaginary_modes": true, "most_imaginary_frequency_cm-1": -22, "most_imaginary_at": "Γ", "highest_frequency_cm-1": 798, "optical_frequencies_at_gamma_cm-1": [-22, 34, 34, 46, 46, 58, 58, 58, 63, 70, 81, 88, 92, 92, 93, 93, 94, 94, 96, 97, 97, 97, 104, 104, 108, 108, 132, 135, 155, 155, 164, 168, 170, 170, 205, 222, 222, 237, 237, 237, 243, 278, 278, 284, 284, 284, 297, 297, 303, 303, 309, 319, 319, 321, 321, 331, 359, 359, 363, 365, 365, 370, 370, 416, 416, 416, 416, 489, 489, 489, 489, 496, 554, 565, 568, 639, 639, 648, 648, 653, 653, 662, 662, 708, 764, 793, 798], "frequencies_at_zone_boundary_cm-1": {"A": [20, 20, 20, 20, 51, 51, 51, 51, 53, 53, 53, 53, 72, 72, 90, 90, 91, 91, 91, 91, 96, 96, 96, 96, 107, 107, 107, 107, 117, 117, 154, 154, 164, 164, 164, 164, 190, 190, 228, 228, 228, 228, 240, 240, 284, 284, 284, 284, 298, 298, 298, 298, 309, 309, 320, 320, 320, 320, 359, 359, 364, 364, 368, 368, 368, 368, 416, 416, 416, 416, 489, 489, 489, 489, 553, 553, 567, 567, 642, 642, 642, 642, 659, 659, 659, 659, 762, 762, 796, 796], "M": [51, 53, 56, 56, 70, 70, 75, 75, 79, 82, 82, 83, 84, 85, 87, 89, 90, 99, 99, 101, 104, 106, 110, 120, 125, 127, 134, 136, 154, 164, 169, 175, 176, 181, 184, 190, 199, 203, 213, 218, 244, 252, 261, 266, 270, 272, 275, 282, 282, 284, 287, 297, 299, 305, 314, 319, 320, 323, 350, 352, 357, 360, 360, 364, 394, 398, 414, 415, 427, 434, 471, 489, 490, 491, 517, 523, 552, 553, 642, 651, 652, 659, 661, 681, 697, 708, 746, 762, 763, 784], "L": [53, 53, 55, 55, 71, 71, 75, 75, 76, 76, 82, 82, 84, 84, 87, 87, 92, 92, 99, 99, 108, 108, 122, 122, 132, 132, 134, 134, 155, 155, 160, 160, 180, 180, 194, 194, 202, 202, 226, 226, 231, 231, 270, 270, 271, 271, 275, 275, 285, 285, 295, 295, 303, 303, 318, 318, 320, 320, 344, 344, 362, 362, 363, 363, 396, 396, 415, 415, 431, 431, 481, 481, 490, 490, 521, 521, 552, 552, 645, 645, 658, 658, 669, 669, 702, 702, 752, 752, 776, 776]}, "dispersion_cm-1": {"(ζ, 0, 0)": {"ζ = 0": [-22, 0, 0, 0, 34, 34, 46, 46, 58, 58, 58, 63, 70, 81, 88, 92, 92, 93, 93, 94, 94, 96, 97, 97, 97, 104, 108, 108, 132, 135, 154, 155, 155, 164, 168, 170, 172, 205, 222, 222, 237, 237, 237, 243, 278, 284, 284, 284, 296, 297, 303, 303, 309, 315, 319, 319, 321, 321, 331, 359, 359, 363, 365, 365, 370, 373, 416, 416, 416, 416, 489, 489, 489, 496, 514, 554, 565, 568, 639, 639, 648, 648, 653, 653, 662, 708, 742, 764, 793, 798], "ζ = 1/4*": [40, 46, 51, 57, 60, 62, 62, 65, 66, 75, 77, 78, 80, 89, 90, 91, 91, 93, 95, 96, 98, 100, 101, 102, 106, 106, 122, 131, 134, 151, 159, 159, 161, 171, 184, 184, 191, 197, 217, 220, 236, 238, 251, 257, 275, 282, 283, 286, 292, 293, 293, 300, 302, 307, 316, 318, 322, 323, 341, 345, 356, 360, 362, 367, 386, 388, 415, 416, 421, 424, 483, 488, 490, 504, 518, 518, 559, 563, 641, 649, 649, 653, 662, 664, 682, 706, 745, 758, 780, 793], "ζ = 1/2": [51, 53, 56, 56, 70, 70, 75, 75, 79, 82, 82, 83, 84, 85, 87, 89, 90, 99, 99, 101, 104, 106, 110, 120, 125, 127, 134, 136, 154, 164, 169, 175, 176, 181, 184, 190, 199, 203, 213, 218, 244, 252, 261, 266, 270, 272, 275, 282, 282, 284, 287, 297, 299, 305, 314, 319, 320, 323, 350, 352, 357, 360, 360, 364, 394, 398, 414, 415, 427, 434, 471, 489, 490, 491, 517, 523, 552, 553, 642, 651, 652, 659, 661, 681, 697, 708, 746, 762, 763, 784]}, "(ζ, ζ, 0)": {"ζ = 0": [-22, 0, 0, 0, 34, 34, 46, 46, 58, 58, 58, 63, 70, 81, 88, 92, 92, 93, 93, 94, 94, 96, 97, 97, 97, 104, 108, 108, 132, 135, 154, 155, 155, 164, 168, 170, 172, 205, 222, 222, 237, 237, 237, 243, 278, 284, 284, 284, 296, 297, 303, 303, 309, 315, 319, 319, 321, 321, 331, 359, 359, 363, 365, 365, 370, 373, 416, 416, 416, 416, 489, 489, 489, 496, 514, 554, 565, 568, 639, 639, 648, 648, 653, 653, 662, 708, 742, 764, 793, 798], "ζ = 1/3*": [53, 53, 56, 56, 64, 64, 72, 79, 83, 83, 85, 90, 93, 93, 95, 97, 98, 98, 103, 112, 112, 121, 121, 123, 123, 123, 137, 142, 142, 154, 173, 173, 173, 184, 184, 192, 192, 199, 208, 235, 235, 250, 265, 265, 276, 276, 278, 279, 285, 285, 298, 303, 303, 309, 309, 309, 314, 316, 349, 349, 360, 360, 366, 366, 393, 395, 414, 418, 433, 433, 474, 474, 490, 491, 517, 517, 556, 556, 651, 651, 657, 658, 658, 680, 705, 705, 756, 757, 757, 776], "ζ = 1/2": [51, 53, 56, 56, 70, 70, 75, 75, 79, 82, 82, 83, 84, 85, 87, 89, 90, 99, 99, 101, 104, 106, 110, 120, 125, 127, 134, 136, 154, 164, 169, 175, 176, 181, 184, 190, 199, 203, 213, 218, 244, 252, 261, 266, 270, 272, 275, 282, 282, 284, 287, 297, 299, 305, 314, 319, 320, 323, 350, 352, 357, 360, 360, 364, 394, 398, 414, 415, 427, 434, 471, 489, 490, 491, 517, 523, 552, 553, 642, 651, 652, 659, 661, 681, 697, 708, 746, 762, 763, 784]}, "(0, 0, ζ)": {"ζ = 0": [-22, 0, 0, 0, 34, 34, 46, 46, 58, 58, 58, 70, 81, 85, 88, 92, 92, 93, 93, 94, 94, 96, 97, 97, 104, 104, 108, 108, 113, 132, 135, 155, 155, 164, 168, 170, 170, 205, 222, 222, 237, 237, 237, 243, 278, 278, 284, 284, 297, 297, 303, 303, 308, 309, 319, 319, 321, 321, 359, 359, 363, 364, 365, 365, 370, 370, 416, 416, 416, 416, 489, 489, 489, 489, 553, 554, 565, 568, 639, 639, 648, 648, 653, 653, 662, 662, 753, 764, 793, 798], "ζ = 1/4*": [-9, -9, 18, 29, 38, 38, 42, 42, 57, 57, 57, 70, 76, 79, 87, 91, 91, 92, 92, 94, 94, 94, 97, 97, 105, 105, 108, 108, 114, 126, 140, 158, 158, 164, 169, 169, 175, 201, 224, 224, 234, 234, 238, 242, 281, 281, 285, 285, 297, 297, 301, 301, 309, 309, 319, 319, 320, 320, 359, 359, 363, 364, 366, 366, 369, 369, 416, 416, 416, 416, 489, 489, 489, 489, 553, 553, 566, 568, 640, 640, 645, 645, 655, 655, 661, 661, 756, 764, 794, 797], "ζ = 1/2": [20, 20, 20, 20, 51, 51, 51, 51, 53, 53, 53, 53, 72, 72, 90, 90, 91, 91, 91, 91, 96, 96, 96, 96, 107, 107, 107, 107, 117, 117, 154, 154, 164, 164, 164, 164, 190, 190, 228, 228, 228, 228, 240, 240, 284, 284, 284, 284, 298, 298, 298, 298, 309, 309, 320, 320, 320, 320, 359, 359, 364, 364, 368, 368, 368, 368, 416, 416, 416, 416, 489, 489, 489, 489, 553, 553, 567, 567, 642, 642, 642, 642, 659, 659, 659, 659, 762, 762, 796, 796]}}, "density_of_states": {"bin_width_cm-1": 40, "percent_of_modes": [1, 11, 17, 6, 8, 4, 6, 12, 4, 6, 4, 1, 5, 2, 1, 0, 7, 2, 2, 2], "percent_imaginary": "<0.1"}, "mean_frequency_cm-1": null, "zero_point_energy_meV_per_atom": null, "vibrational_entropy_J_per_K_mol_atoms": null, "isochoric_heat_capacity_J_per_K_mol_atoms": null}, "ground_state": {"method": "r²SCAN", "program": "our DFT code", "energy_above_hull_meV_per_atom": 0, "magnetic_order": "antiferromagnetic"}, "notes_on_the_results": {"notes": ["There are imaginary modes at 1 of the 4 wavevectors that were calculated. The lowest calculated mode is 22i cm⁻¹ at Γ. It has 100% of its kinetic energy on O, and moves the atoms mostly perpendicular to c. O moves furthest. So the crystal would probably distort at 0 K, unless zero-point motion prevents it. Heat can make such a structure stable, which harmonic phonons can't show.", "The optical frequencies at Γ are without the shift of the longitudinal modes, which takes none above the highest.", "The sums over the modes don't count as values, since they need every mode to be real. With every imaginary mode taken as a real one of the same size, the sums over the zone give a mean frequency of 299 cm⁻¹, a zero-point energy of 55.5 meV per atom, and at 298 K an entropy of 25.5 and a heat capacity of 20.3 J/(K·mol of atoms). The lowest gap in the spectrum runs from 398 to 414 cm⁻¹.", "The forces are those of its calculated antiferromagnetic order at 0 K.", "The remaining notes are on the crystal's structure and ground state.", "Without a U, the gap in r²SCAN of a compound with moments on an open d shell can be several times too narrow.", "The ground state leaves out spin–orbit coupling, which is strong on Ru, and can change or remove the moments, and with them the order and any gap."]}, "run_times": {"this_property": ["Our DFT code, r²SCAN single point, 50 runs (spin-polarised): from 47 s (30 atoms, 144 k-points) to 6.7 min (60 atoms, 72 k-points) on 16 vCPUs (AMD EPYC), summing to 2.8 h.", "Our DFT code, PBEsol+U single point (30 atoms, 32 k-points, spin-polarised): 31 s on 4 vCPUs (AMD EPYC).", "Our DFT code, PBEsol+U single point (30 atoms, 147 k-points, spin-polarised): 28 s on 16 vCPUs (AMD EPYC).", "Our DFT code, PBEsol+U relaxation (30 atoms, 32 k-points, spin-polarised, 6 steps): 23 s on 16 vCPUs (AMD EPYC).", "Our DFT code, PBEsol+U single point with band energies, 2 runs (30 atoms, 147 k-points, spin-polarised): 35 s (bands at 17 k-points) and 49 s (bands at 41 k-points) on 16 vCPUs (AMD EPYC).", "Our DFT code, PBEsol+U DFPT permittivity and Born charges with their ground state (30 atoms, 81 k-points, 160-point k-mesh for the field's response in a reduced basis, spin-polarised): 10 min on 16 vCPUs (AMD EPYC).", "phonopy, phonon spectrum and thermal properties from given force constants (30 atoms): 7 s on 4 vCPUs (AMD EPYC).", "phonopy, phonon density of states from given force constants (30 atoms): 4 s on 4 vCPUs (AMD EPYC).", "phonopy, phonon dispersion from given force constants (30 atoms): 3 s on 4 vCPUs (AMD EPYC).", "Together these used 48 vCPU-hours."]}}